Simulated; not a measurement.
{"title": "First ligand exchange, on β-Si₃N₄(0001) with 6.0 NH₂ and 6.0 NH per nm²: NbF₅ monomer binds at N–H and loses F as HF", "sort": "first ligand exchange", "process": "Steps of this sort occur in a precursor's half-cycle of atomic layer deposition. These molecules and this surface are one of many combinations that were calculated for comparison, and need not be a working process.", "equation": "N–H* + NbF₅ → N–NbF₄* + HF", "notation": "A star marks what is bound to the surface. NbF₅ arrives as a monomer. Such compounds can form dimers or chains, and the energies leave out what it takes to part those.", "surface": "β-Si₃N₄(0001) with 6.0 NH₂ and 6.0 NH per nm²", "molecules": ["NbF₅, niobium pentafluoride", "HF, hydrogen fluoride"], "series": [{"series": "on several surfaces: NbF₅ monomer binds at X–H and loses F as HF", "what_changes": "the surface", "here": "β-Si₃N₄(0001) with 6.0 NH₂ and 6.0 NH per nm²"}, {"series": "on β-Si₃N₄(0001) with 6.0 NH₂ and 6.0 NH per nm²: MF₅ binds at N–H and loses F as HF", "what_changes": "the central atom M", "here": "Nb (monomer)"}, {"series": "on β-Si₃N₄(0001) with 6.0 NH₂ and 6.0 NH per nm²: NbL₅ binds at N–H and loses L as HL", "what_changes": "the ligand L", "here": "F (monomer)"}], "method": {"slab": "The slab was cut from the bulk crystal, with five atomic planes. Its lowest layers are held at the bulk's places, and their cut bonds are capped with H. Its top was annealed with the learned potential PET-MAD-S 1.6, and r²SCAN+rVV10 then chose among several forms. The cell has r²SCAN+rVV10's own lattice constants. The crystal's own narrow channels run straight through the slab, to its held back. For this record DFT relaxed all but the 60 held atoms of the slab's 159 (Si₄₅N₆₉H₄₅), in a periodic cell of 13.16 by 13.16 Å at 120° (1.50 nm²) that is 25 Å high. Any DFT that went into making the slab beforehand, as for its lattice constants, was done in our DFT code, another plane-wave PAW code.", "dft": "Plane-wave PAW DFT in VASP 6.6.1, with a cutoff of 500 eV, the Γ point alone, Gaussian smearing of 0.01 eV and a dipole correction. Each gas is one molecule in a box, at the same cutoff. The PAW datasets are VASP's F_GW_new, H_GW, N_GW_new, Nb_sv_GW and Si, whose projectors are applied in real space on slabs. Structures were converged on r²SCAN+rVV10's own forces, to 0.03 eV/Å unless a doubt says otherwise, by our optimiser, in which a learned potential only chooses the next point. Each energy is then a single point from a fresh start, with its total moment held at a whole number. Where a closed shell on a slab had orbitals that polarise easily, or a narrow gap, a start with opposed moments was tried too, and a triplet if that won, if the gap was narrow or, in r²SCAN+rVV10, if one atom had filled and empty levels close together. A molecule with a small gap was tried at other total moments. Other methods began from r²SCAN+rVV10's moments, and on a slab kept an open shell's total. The lowest state is given, and that search can miss a lower one. The values in HSE06-D3(BJ), rev-vdW-DF2 and RPBE are such single points on r²SCAN+rVV10's structures, and not those methods' own minima or saddles. RPBE has no dispersion term, so can put a state that dispersion binds, as it does a large adsorbed molecule, far too high. Short launches in RPBE start each run, seed its spins, and print the charges of r²SCAN+rVV10's orbitals, which they then hold still. Their energies and forces, of which VASP can warn, aren't used.", "search": "Paths were searched with the potential PET-MAD (PET-MAD-S 1.6, learned from r²SCAN without spin), with D3(BJ) added. From 26 choices of reacting atoms it relaxed 224 poses with the bonds half made, tried to climb from 33 of them to saddles, and drove the bonds from 20 other starts, and found 15 paths, repeats included. The choices were of these sorts: at an NH₂ bonded to one Si, with that group's own hydrogen; at an NH₂ bonded to one Si, with the proton brought to an NH bonded to two Si; at an NH₂ bonded to one Si, with the proton brought to an NH₂ bonded to one Si; at an NH bonded to two Si, with that group's own hydrogen; at an NH bonded to two Si, with the proton brought to an NH₂ bonded to one Si; at an NH bonded to two Si, with the proton brought to an NH bonded to two Si; at an NH bonded to two Si, with that group's own hydrogen, from a start that also touches an NH₂ bonded to one Si; at an NH₂ bonded to one Si, with that group's own hydrogen, from a start that also touches an NH bonded to two Si; and 1 more. A second learned potential made 183 further searches for saddles and relaxed 200 poses of the adsorbed gas. The path that is given began as the second potential's proposal. 9 of the lowest paths were then tried in DFT. The record gives one that runs downhill from the gas if there is one, and otherwise the lowest, preferring those without side reactions. Each saddle has a negative curvature in DFT, and was followed down on both sides. A lower path, or another reaction altogether, may exist. Any barrier between the gas and the path's start wasn't searched for in DFT.", "clusters": "A value “on a cluster” is the slab's in HSE06-D3(BJ), plus the named method's less HSE06-D3(BJ)'s on H14F5N6NbSi3, which is cut from each structure around the reacting atoms, with H on its 9 cut bonds. A gas is its own cluster. Those runs are PySCF's, all-electron and scalar-relativistic (X2C), with density fitting and no counterpoise correction. The functionals are in x2c-TZVPPall with added diffuse functions, and the VV10 and rVV10 terms are evaluated on densities that were converged without them. Whatever the cluster leaves out, such as most of a molecule's binding by dispersion, stays the hybrid's. As a test of the cut, the change from r²SCAN+rVV10 to HSE06-D3(BJ) in the barrier differs by 0.03 eV between cluster and slab, or 2% of that value. In six other cases, ωB97M-V's values on a cluster lay a mean 0.07 eV (6%) from its values on the whole slab in our DFT code, mostly binding more, and 0.19 eV (25%) for one adsorption.", "zero_point_terms": "They are harmonic, from the vibrations of 10 atoms at and around the reacting bonds, with all the others held. Each is for r²SCAN+rVV10's own states, and needn't suit a method whose value is between others. DFT's are from central differences of 0.03 Å, which soften the turning of an X–H, so that a free H₂'s or HF's reads up to about 200i cm⁻¹. "}, "known_errors": ["This sort of step missed our check against measurements. Against 4 measured apparent activation energies, of silanes with silica's OH and of water with Al–CH₃, with zero-point terms added, r²SCAN+rVV10 was off by 0.27 eV on average (31% of their mean size), and too low in 2. On the same structures the error was 0.26 eV (30%) in HSE06-D3(BJ), 0.28 eV (33%) in rev-vdW-DF2, 0.48 eV (56%) in RPBE. Of 5 differences over 0.3 eV between those cases, r²SCAN+rVV10 had the right sign in 3, and was off by 0.45 eV (55%) on average. One reference was measured in supercritical CO₂, and one is our slope through two measured rates. No barrier of a metal precursor, or on a nitride, was checked. As a rough test of energies, one molecule's ligand exchanges in r²SCAN+rVV10 released this share of a whole cycle's measured heat, which includes the film's condensation: 72% for Al₂O₃. These checks, and any counts of repeated searches, are from calculations in our DFT code, another code. On our DFT code's structures for 81 cases, VASP's barriers and energies differed from that code's by a mean 0.016 eV in r²SCAN+rVV10 (1.4% of their mean size), by 0.009 eV or less in HSE06-D3(BJ) and RPBE (under 1%), and by 0.031 eV in rev-vdW-DF2 (3%). In the 38 quickest of 64 cases that were repeated whole, r²SCAN+rVV10's values differed by a median 0.013 eV (1%). But three of those searches ended with another path or site, and had values up to fourfold, or 1.5 eV, apart.", "In 97 random steps of this kind, searched with one potential, a second search with twice the tries found a path more than 0.1 eV lower, or one with no barrier, in 16, where barriers averaged 0.9 eV. Three slower ones hadn't ended, and neither search can find a mechanism that wasn't among its routes.", "In our DFT code, a finer k-mesh moved barriers and reaction energies by under 0.01 eV on average (under 1%), and by 0.17 eV at most.", "Energies are electronic ones, extrapolated to no smearing, with no zero-point, thermal or entropy terms and no spin–orbit coupling. They hold for this slab and coverage, and the slab's size wasn't varied for this case."], "doubts": ["Some of these results are doubtful; see the notes after them."], "reacting_bonds": {"site_and_mechanism": "at an NH bonded to two Si, with that group's own hydrogen", "bonds_to_form": ["Nb160–N97"], "bonds_to_break": ["N97–H130", "Nb160–F161"], "pairs_that_the_search_drew_together": ["H130–F161"]}, "outcome": "One saddle was found on the path.", "values": [{"quantity": "barrier", "definition": "The energy of the saddle less that of the adsorbed complex. The path itself starts 0.89 eV above the latter, and no barrier between those two was calculated.", "eV": {"r²SCAN+rVV10": 1.76, "HSE06-D3(BJ)": 1.84, "rev-vdW-DF2": 1.89, "RPBE": 2.73, "ωB97M-V on a cluster": 1.85}, "agreement": "The slab's 3 methods with dispersion span 0.13 eV, or 7% of r²SCAN+rVV10's value.", "zero_point_term_to_add_eV": {"r²SCAN+rVV10": -0.05}}, {"quantity": "saddle's energy from the gas", "definition": "The energy of the saddle less that of the reactants apart. It's negative where the saddle lies below the gas's level.", "eV": {"r²SCAN+rVV10": 0.03, "HSE06-D3(BJ)": 0.07, "rev-vdW-DF2": 0.34, "RPBE": 2.02, "ωB97M-V on a cluster": 0.03}, "agreement": "The slab's 3 methods with dispersion agree on the sign, and span 0.31 eV.", "zero_point_term_to_add_eV": {"r²SCAN+rVV10": -0.04}}, {"quantity": "reverse barrier", "definition": "The energy of the saddle less that of the path's end.", "eV": {"r²SCAN+rVV10": 0.15, "HSE06-D3(BJ)": 0.16, "rev-vdW-DF2": 0.14, "RPBE": 0.09, "ωB97M-V on a cluster": 0.16}, "agreement": "The slab's 3 methods with dispersion span 0.02 eV, or 13% of r²SCAN+rVV10's value.", "zero_point_term_to_add_eV": {"r²SCAN+rVV10": -0.03}}, {"quantity": "adsorption energy", "definition": "The energy of the adsorbed complex less that of the reactants apart. It's negative where the gas binds, before it reacts. Only places near the reacting sites were searched.", "eV": {"r²SCAN+rVV10": -1.73, "HSE06-D3(BJ)": -1.76, "rev-vdW-DF2": -1.54, "RPBE": -0.71, "ωB97M-V on a cluster": -1.81}, "agreement": "The slab's 3 methods with dispersion agree on the sign, and span 0.22 eV, or 13% of r²SCAN+rVV10's value. RPBE, without dispersion, has the same sign as r²SCAN+rVV10.", "zero_point_term_to_add_eV": {"r²SCAN+rVV10": 0.01}}, {"quantity": "reaction energy", "definition": "The energy of the products apart less that of the reactants apart. It's negative where the step releases energy. The surface after was relaxed from this path's end, and may not be in its lowest form.", "eV": {"r²SCAN+rVV10": -0.19, "HSE06-D3(BJ)": -0.33, "rev-vdW-DF2": -0.01, "RPBE": 1.12, "ωB97M-V on a cluster": -0.31}, "agreement": "The slab's 3 methods with dispersion agree on the sign, and span 0.32 eV, or 168% of r²SCAN+rVV10's value. RPBE, without dispersion, has the opposite sign to r²SCAN+rVV10.", "zero_point_term_to_add_eV": {"r²SCAN+rVV10": -0.09}}, {"quantity": "reaction energy before anything leaves", "definition": "The energy of the path's end less that of the reactants apart.", "eV": {"r²SCAN+rVV10": -0.12, "HSE06-D3(BJ)": -0.08, "rev-vdW-DF2": 0.2, "RPBE": 1.93, "ωB97M-V on a cluster": -0.13}, "agreement": "The slab's 3 methods with dispersion disagree on the sign, and span 0.32 eV, or 267% of r²SCAN+rVV10's value. RPBE, without dispersion, has the opposite sign to r²SCAN+rVV10.", "zero_point_term_to_add_eV": {"r²SCAN+rVV10": -0.01}}, {"quantity": "desorption energy of what leaves", "definition": "The energy of the products apart less that of the path's end. It includes the surface's relaxation afterwards, and no barrier to it was searched for.", "eV": {"r²SCAN+rVV10": -0.08, "HSE06-D3(BJ)": -0.25, "rev-vdW-DF2": -0.21, "RPBE": -0.81, "ωB97M-V on a cluster": -0.18}, "agreement": "The slab's 3 methods with dispersion agree on the sign, and span 0.17 eV. RPBE, without dispersion, has the same sign as r²SCAN+rVV10.", "zero_point_term_to_add_eV": {"r²SCAN+rVV10": -0.08}}], "rate_constants": {"about": "log₁₀ of rates in s⁻¹ over one saddle at one site, by harmonic transition-state theory. Each takes its method's energies, and r²SCAN+rVV10's quantum vibrations of the atoms that the zero-point terms cover, with those under 50 cm⁻¹ raised to that. The spread is that of the methods with dispersion. It isn't the whole error, since tunnelling, other paths, anharmonic motion and the other atoms' entropy are left out. None is given where a barrier is too low for the theory, or from a molecule that the method binds by under 3kT. They haven't been checked against measurements, and aren't rates of growth or etching.", "tables": [{"of": "From the gas over the saddle. It's for a free site and an ideal gas at 1 Torr, and holds while adsorbed molecules mostly desorb again. None is given where they would mostly fill the site.", "rates": [{"celsius": 400, "log10_per_second": {"r²SCAN+rVV10": null, "HSE06-D3(BJ)": null, "rev-vdW-DF2": -3.0, "RPBE": -15.5, "ωB97M-V on a cluster": null}}]}, {"of": "From the adsorbed complex over the saddle. The molecule can desorb instead, so this doesn't rank gases by how readily they react.", "rates": [{"celsius": 100, "log10_per_second": {"r²SCAN+rVV10": -11.9, "HSE06-D3(BJ)": -12.9, "rev-vdW-DF2": -13.6, "RPBE": -25.0, "ωB97M-V on a cluster": -13.1}, "spread_in_decades": 1.7}, {"celsius": 200, "log10_per_second": {"r²SCAN+rVV10": -7.0, "HSE06-D3(BJ)": -7.8, "rev-vdW-DF2": -8.3, "RPBE": -17.4, "ωB97M-V on a cluster": -7.9}, "spread_in_decades": 1.3}, {"celsius": 300, "log10_per_second": {"r²SCAN+rVV10": -3.8, "HSE06-D3(BJ)": -4.5, "rev-vdW-DF2": -4.9, "RPBE": -12.4, "ωB97M-V on a cluster": -4.6}, "spread_in_decades": 1.1}, {"celsius": 400, "log10_per_second": {"r²SCAN+rVV10": -1.5, "HSE06-D3(BJ)": -2.1, "rev-vdW-DF2": -2.5, "RPBE": -8.8, "ωB97M-V on a cluster": -2.2}, "spread_in_decades": 1.0}]}]}, "notes": ["A separate search over sites and conformers found no product of this equation alone that lies more than 0.05 eV below this path's.", "HSE06-D3(BJ)'s exact exchange is on VASP's coarser grid (PRECFOCK = Fast). "], "states": {"about": "All of these are r²SCAN+rVV10's, unless a key names another method. An atom's number is its place in the cell, and a bonded neighbour is any atom within about 1.3 times the sum of the covalent radii, which at a saddle can be a mere contact. Energies count from the surface before the step, with any arriving gas far away. An imaginary wavenumber is from DFT's curvature along a direction that the optimiser's model gave, so its size is roughly a lower limit. Stiff vibrations are the harmonic ones above 1300 cm⁻¹, of the atoms around the reacting bonds alone. A slab's gap and edges are those of the whole thin slab at its k-points, surface states and underside included, so they aren't the material's own. Where a molecule has no bound empty level, its LUMO is a state of its box. The dipole is the whole cell's, and is positive where its positive end is on top. Bader's charges are from VASP's smooth valence density, in basins that critic2 found, and in tests lay up to 0.23 e from those of our DFT code (about 6% of Si's, and 10% of H's). ", "in_order": [{"state": "the surface before the step", "is": "a minimum", "lengths_Å": {"N97–H130": 1.02}, "stiff_vibrations_per_cm": [3390], "bonded_neighbours_Å": {"N97": "H130 1.02, Si70 1.71, Si86 1.71", "H130": "N97 1.02"}, "bader_charges_e": {"N97": -2.02, "H130": 0.47}, "gap_eV": {"r²SCAN+rVV10": 3.7, "HSE06-D3(BJ)": 4.14}, "band_edges_from_the_vacuum_eV": {"r²SCAN+rVV10": {"highest_filled": -4.24, "lowest_empty": -0.54}, "HSE06-D3(BJ)": {"highest_filled": -4.86, "lowest_empty": -0.72}}, "dipole_e_Å": 0.75}, {"state": "the arriving gas", "is": "a molecule of NbF₅", "lengths_Å": {"Nb160–F161": 1.87}, "bonded_neighbours_Å": {"Nb160": "F163 1.84, F165 1.84, F164 1.84, F162 1.87, F161 1.87", "F161": "Nb160 1.87"}, "bader_charges_e": {"Nb160": 3.05, "F161": -0.63}, "homo_lumo_gap_eV": {"r²SCAN+rVV10": 6.52, "HSE06-D3(BJ)": 8.0}}, {"state": "the adsorbed complex", "is": "a minimum off the path, the lowest that was found with the gas whole, which may lie at another site", "energy_eV": -1.73, "lengths_Å": {"Nb160–F161": 1.9, "Nb160–N134": 2.26, "Nb160–H140": 2.66}, "stiff_vibrations_per_cm": [3369], "bonded_neighbours_Å": {"N134": "H140 1.02, H137 1.03, Si86 1.79, Nb160 2.26", "H140": "N134 1.02", "Nb160": "F164 1.86, F163 1.89, F162 1.89, F165 1.89, F161 1.90, N134 2.26", "F161": "Nb160 1.90"}, "bader_charges_e": {"N134": -1.66, "H140": 0.46, "Nb160": 3.08, "F161": -0.68, "sum over the atoms from the gas": -0.2}, "gap_eV": {"r²SCAN+rVV10": 1.71, "HSE06-D3(BJ)": 2.65}, "dipole_e_Å": -0.1, "other_bonds_since_the_reactants": "N134–Nb160 formed"}, {"state": "the path's start", "is": "a minimum", "energy_eV": -0.85, "lengths_Å": {"Nb160–N97": 2.78, "N97–H130": 1.02, "Nb160–F161": 1.96, "H130–F161": 2.15}, "other_bonds_since_the_reactants": "N134–Nb160 and N144–Nb160 formed"}, {"state": "the saddle", "is": "a saddle", "energy_eV": 0.03, "lengths_Å": {"Nb160–N97": 2.26, "N97–H130": 1.92, "Nb160–F161": 2.66, "H130–F161": 0.96}, "angles_deg": {"H130–N97–Nb160": 78, "F161–Nb160–N97": 66}, "stiff_vibrations_per_cm": [3307], "bonded_neighbours_Å": {"N97": "Si86 1.72, Si70 1.74, Nb160 2.26", "H130": "F161 0.96", "Nb160": "F163 1.90, F164 1.90, F162 1.91, F165 1.92, F161 2.66, N144 2.24, N97 2.26, N134 2.32", "F161": "H130 0.96, Nb160 2.66"}, "bader_charges_e": {"N97": -2.12, "H130": 0.75, "Nb160": 2.94, "F161": -0.8}, "gap_eV": {"r²SCAN+rVV10": 2.55, "HSE06-D3(BJ)": 3.54}, "dipole_e_Å": -0.22, "other_bonds_since_the_reactants": "N134–Nb160 and N144–Nb160 formed"}, {"state": "the path's end", "is": "a minimum", "energy_eV": -0.12, "lengths_Å": {"Nb160–N97": 2.19, "N97–H130": 2.51, "Nb160–F161": 2.78, "H130–F161": 0.98}, "stiff_vibrations_per_cm": [2809], "bonded_neighbours_Å": {"N97": "Si86 1.70, Si70 1.72, Nb160 2.19", "H130": "F161 0.98", "Nb160": "F164 1.90, F163 1.91, F165 1.92, F162 1.92, N97 2.19, N144 2.23, N134 2.35", "F161": "H130 0.98"}, "bader_charges_e": {"N97": -2.11, "H130": 0.74, "Nb160": 2.94, "F161": -0.82}, "gap_eV": {"r²SCAN+rVV10": 2.78, "HSE06-D3(BJ)": 3.76}, "dipole_e_Å": -0.32, "other_bonds_since_the_reactants": "N134–Nb160 and N144–Nb160 formed"}, {"state": "the surface after the step", "is": "a minimum", "lengths_Å": {"Nb160–N97": 2.08}, "bonded_neighbours_Å": {"N97": "Si86 1.71, Si70 1.73, Nb160 2.08", "Nb160": "F165 1.91, F162 1.92, F163 1.93, F164 1.97, N97 2.08, N144 2.22, N134 2.34"}, "bader_charges_e": {"N97": -2.05, "Nb160": 2.92}, "gap_eV": {"r²SCAN+rVV10": 2.64, "HSE06-D3(BJ)": 3.61}, "band_edges_from_the_vacuum_eV": {"r²SCAN+rVV10": {"highest_filled": -5.35, "lowest_empty": -2.72}, "HSE06-D3(BJ)": {"highest_filled": -5.97, "lowest_empty": -2.36}}, "dipole_e_Å": -0.18, "other_bonds_since_the_reactants": "N134–Nb160 and N144–Nb160 formed"}, {"state": "the leaving gas", "is": "a molecule of HF", "lengths_Å": {"H130–F161": 0.92}, "stiff_vibrations_per_cm": [4046], "bonded_neighbours_Å": {"H130": "F161 0.92", "F161": "H130 0.92"}, "bader_charges_e": {"H130": 0.76, "F161": -0.76}, "homo_lumo_gap_eV": {"r²SCAN+rVV10": 9.72, "HSE06-D3(BJ)": 10.72}}]}, "structures": {"about": "Positions in Å of the reacting groups and the atoms that hold them, with the vacuum along +z. The slab is periodic in its plane, so two bonded atoms may be printed a cell apart. The minima and saddles are r²SCAN+rVV10's.", "the path's start": "Si70 -1.18 10.01 11.56; Si86 1.51 9.86 13.01; N97 -0.22 10.07 13.01; H130 -0.54 10.89 13.53; N134 1.73 8.95 14.48; N144 -2.29 8.72 14.46; Nb160 -0.34 9.27 15.67; F161 -1.48 10.86 15.47; F162 0.79 8.65 17.06; F163 -0.26 7.44 15.12; F164 -1.63 8.87 17.00; F165 0.85 10.80 15.94", "the saddle": "Si70 -1.15 9.98 11.63; Si86 1.48 9.87 12.98; N97 -0.23 9.95 13.11; H130 -1.45 11.24 13.87; N134 1.81 9.01 14.46; N144 -2.36 8.72 14.43; Nb160 -0.35 9.26 15.26; F161 -1.90 11.34 14.70; F162 0.64 8.52 16.73; F163 -0.27 7.43 14.78; F164 -1.62 9.54 16.66; F165 0.53 10.88 15.79", "the path's end": "Si70 -1.13 9.96 11.65; Si86 1.50 9.84 12.97; N97 -0.19 9.86 13.09; H130 -2.10 11.44 13.47; N134 1.83 9.01 14.47; N144 -2.37 8.73 14.41; Nb160 -0.37 9.33 15.21; F161 -2.05 11.41 14.46; F162 0.59 8.70 16.75; F163 -0.31 7.45 14.90; F164 -1.67 9.77 16.54; F165 0.50 10.96 15.70"}, "notes_on_the_results": {"doubts": ["The path's start lies 0.89 eV above the adsorbed complex. No path up to it was converged, so a higher saddle may lie there. Or a much easier way may start from that complex.", "The products apart lie below the path's end, so the surface or the molecule has rearranged, and the desorption energy is no plain binding energy."]}, "run_times": ["search for the step's paths with the learned potential PET-MAD and D3(BJ) (165 atoms): 15,661 s on 16 vCPUs (AMD EPYC).", "first guesses at the step's saddles with the learned potential PET-MAD and D3(BJ) (165 atoms): 650 s on 16 vCPUs (AMD EPYC).", "searches for saddles and their ends with a learned potential, and not DFT, 3 runs (165 atoms): 32 to 392 s each on one shared H100.", "relaxations with a learned potential, and not DFT, 2 runs (163 to 165 atoms): 40 to 41 s each on one shared H100.", "checks of the proposed structures with the learned potential PET-MAD and D3(BJ), 2 runs (165 atoms): 65 to 503 s each on 8 vCPUs (AMD EPYC).", "search for the lowest product with the learned potential PET-MAD and D3(BJ) (165 atoms): 685 s on 16 vCPUs (AMD EPYC).", "single points of a molecule or a capped cluster in HSE06-D3(BJ), ωB97M-V, r²SCAN+rVV10, in a triple-zeta basis, in PySCF, 3 runs (2 to 23 atoms): 6 to 181 s each on 8 vCPUs (AMD EPYC, Intel Xeon).", "single points of a molecule or a capped cluster in HSE06-D3(BJ), ωB97M-V, r²SCAN+rVV10, in a triple-zeta basis, in PySCF, 4 runs (27 to 29 atoms): 332 to 385 s each on 16 vCPUs (Intel Xeon)."]}